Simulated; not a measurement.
{"formula": "Cs2KScAt6", "space_group": "Fm-3m", "property": "spin–orbit splittings at the band edges", "method": {"name": "r²SCAN with spin–orbit coupling", "program": "dft", "known_error": "In our tests on 11 semiconductors with no atom heavier than tellurium, r²SCAN's split-off energies were typically 5% under the measured ones (in Carrier and Wei, arXiv:cond-mat/0403409), while its gaps are usually too narrow, and its spin splittings have had only one test against measurement (Sakano et al., arXiv:1205.3005)."}, "notes": ["The bands, and so the gap, were made self-consistent with spin–orbit coupling, with no atom moved.", "The crystal has an inversion, which with time reversal keeps every level twofold, so no band's spins are split.", "The remaining notes are on the crystal's structure and ground state.", "Nearly all the compounds of At from which the hull is built are copies of like elements' compounds, so a missing competing phase is likelier than usual.", "Spin–orbit coupling, left out unless a result names it, is strong in At. In our r²SCAN tests it raised four astatides' formation energies by 0.2 eV per At atom, lowered KAtF₄'s by as much, and narrowed the astatides' gaps by up to 0.9 eV.", "The gap in r²SCAN+rVV10 is typically 20 to 30% too narrow, by our tests.", "With spin–orbit coupling a gap in r²SCAN+rVV10 is usually too narrow, so it needn't be nearer the real one than the gap without."], "caution": "Some of these results are doubtful; see the notes after them.", "values": {"r²SCAN_gap_without_the_coupling_eV": 2.35, "r²SCAN_gap_with_the_coupling_eV": 1.89, "valence_top_at": "Γ", "conduction_bottom_at": "X", "valence_spin_splitting_meV": 0, "valence_spin_splitting_coefficient_α_eV_Å": 0, "conduction_spin_splitting_meV": 0, "conduction_spin_splitting_coefficient_α_eV_Å": 0}, "structure": {"cell": {"a": 12.578}, "sites": [["Cs", "8c", 0.25, 0.25, 0.25], ["K", "4a", 0, 0, 0], ["Sc", "4b", 0.5, 0.5, 0.5], ["At", "24e", 0.265, 0, 0]], "relaxed_in": "r²SCAN+rVV10", "starting_structure": "a guess, made by putting other elements into another crystal's structure, with its cell estimated from like compounds, by learned potentials and a fit to DFT's volumes"}, "ground_state": {"method": "r²SCAN+rVV10", "program": "dft", "energy_above_hull_meV_per_atom": 55, "magnetic_order": "none"}, "notes_on_the_results": {"notes": ["Without the coupling, the valence edge at Γ is a threefold level. With it, the second pair of levels there lies under 1 meV lower than the first, and the third 19 meV lower. The closest fit to one threefold level has a split-off energy of 19 meV. That doesn't count as a value, since without the coupling another level lies 306 meV lower, and the coupling here may be strong enough to mingle the two.", "Without the coupling, the conduction edge isn't a threefold level that lies clear of the other bands, so it gets no split-off energy."]}, "run_times": {"this_property": ["r²SCAN single point, 2 runs (10 atoms): 12 s (3×3×3 k-mesh) and 20 s (5×5×5 k-mesh) on 4 vCPUs (Intel Xeon).", "r²SCAN single point with band energies, 2 runs (10 atoms, 3×3×3 k-mesh): 15 s (bands at 11 k-points) and 39 s (bands at 22 k-points) on 4 vCPUs (Intel Xeon).", "r²SCAN+SOC single point with band energies (10 atoms, 3×3×3 k-mesh, with a search for the band edges over many further k-points): 4.6 min on 16 vCPUs (Intel Xeon).", "Together these used 80 vCPU-minutes."]}}